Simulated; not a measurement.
{"formula": "PtSi", "space_group": "I4/mcm", "property": "Bader charges", "method": {"name": "r²SCAN, with Bader's analysis of the density", "program": "our DFT code", "known_error": "In our tests on over 100 crystals, our DFT code's and VASP's mean charges of an element differed by 0.01 e in the median, and by about 0.3 e at most, in perchlorates, where our DFT code's match a calculation with all the electrons."}, "notes": ["A Bader charge is not an oxidation state: in a salt it's usually smaller, and in an alloy it also counts how the atoms share the space.", "Our own script averages the atoms' charges, and gives any maximum of the density on a bond between two like atoms of a non-metal or metalloid to those atoms.", "Electrons between the atoms, as in an electride, count as an atom's unless the density has a maximum there.", "The values leave out spin–orbit coupling."], "values": {"mean_charges_e": {"Pt": -1.37, "Si": 1.37}, "mean_basin_volumes_Å3": {"Pt": 27.5, "Si": 10.3}}, "structure": {"cell": {"a": 8.234, "c": 4.628}, "sites": [["Pt", "8h", 0.1756, 0.6756, 0], ["Si", "8h", 0.3866, 0.8866, 0]], "relaxed_in": "r²SCAN", "starting_structure": "a calculated one from the Alexandria database"}, "ground_state": {"method": "r²SCAN", "program": "our DFT code", "energy_above_hull_meV_per_atom": 88, "magnetic_order": "none"}, "notes_on_the_results": {"notes": ["The basins leave out 4% of the cell, where the density is under 0.001 electrons per bohr³.", "The remaining notes are on the crystal's structure and ground state.", "The crystal lies 88 meV per atom above another structure of this formula, a measured one (COD 2106969) in space group Pnma."]}, "run_times": {"this_property": ["Our DFT code, r²SCAN single point with Bader charges (8 atoms, 648 k-points): 34 s on 4 vCPUs (AMD EPYC)."]}}